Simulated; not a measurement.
{"formula": "NaLiNi(PO4)F", "space_group": "P2_1/c", "property": "magnetic ground state among collinear orders", "method": {"name": "r²SCAN+U (U = 2.4 eV on Ni)", "program": "dft", "known_error": "On oxides and halides with a U in our tests, it told rightly whether a magnet has a net moment or is an antiferromagnet in 158 of 184, missed measured ordered moments by 0.3 μB on average, and gave an order to 10 of 11 that really have none. Its competing phases and elements may have used one too. Put on one zero, their energies agreed within 0.13 meV per atom in nine of ten, but about one magnetic run in fifty ended in another state."}, "notes": ["The moments are spins alone, and a site's is that within a sphere whose radius is about 0.4 of its atom's shortest bond.", "A label such as O2 counts that element's sites, in the structure's order.", "In our tests on oxides of divalent Mn or Ni, the gap in r²SCAN with a U was mostly too narrow, by up to 1.8 eV."], "caution": "Some of these results are doubtful; see the notes after them.", "values": {"magnetic_order": "ferromagnetic", "kind_of_order_is_decided_in_this_method": false, "net_moment_μB_per_formula_unit": 2.0, "magnetisation_T": 0.25, "site_moments_μB": {"Ni": 1.73, "O2": 0.03, "O4": 0.05, "F": 0.06}, "list_of_orders": [{"order": "spins opposed in none of the Ni–Ni pairs at 3.05 Å, none at 4.52 Å and all at 6.78 Å", "energy_meV_per_magnetic_atom": 0.0}, {"order": "parallel spins", "energy_meV_per_magnetic_atom": 0}, {"order": "spins opposed in none of the Ni–Ni pairs at 3.05 Å, all at 4.52 Å and none at 6.78 Å", "energy_meV_per_magnetic_atom": 0.1}, {"order": "spins opposed in none of the Ni–Ni pairs at 3.05 Å, all at 4.52 Å and all at 6.78 Å", "energy_meV_per_magnetic_atom": 0.1}, {"order": "spins opposed in all of the Ni–Ni pairs at 3.05 Å, none at 4.52 Å and all at 6.78 Å", "energy_meV_per_magnetic_atom": 1.7}]}, "structure": {"cell": {"a": 6.782, "b": 11.174, "c": 5.011, "beta": 89.68}, "sites": [["Na", "4e", 0.0123, 0.1658, 0.2466], ["Li", "4e", 0.2386, 0.08, 0.7347], ["Ni", "4e", 0.4799, 0.1722, 0.266], ["P", "4e", 0.2561, 0.5817, 0.7263], ["O", "4e", 0.0433, 0.6244, 0.7633], ["O", "4e", 0.2826, 0.0417, 0.359], ["O", "4e", 0.3043, 0.5731, 0.4239], ["O", "4e", 0.3968, 0.6714, 0.8637], ["F", "4e", 0.29, 0.2118, 0.9622]], "relaxed_in": "r²SCAN+U (U = 2.4 eV on Ni)", "starting_structure": "a measured one from the Crystallography Open Database"}, "ground_state": {"method": "r²SCAN+U", "program": "dft", "energy_above_hull_meV_per_atom": 0}, "notes_on_the_results": {"notes": ["By their coarse meshes of k-points, the list's energies can be several meV off.", "The magnetic order is undecided, since the lowest states are too close to rank with confidence. One of them has opposed spins and no net moment, and the values are for another.", "This is the lowest state found from 15 collinear starts. The list's distances and energies, per Ni, are from rougher runs with fewer k-points, on the structure relaxed from parallel spins. The gap depends on the order: in r²SCAN+U and on the same k-points, another state, with opposed spins and no net moment, has a gap that is 0.07 eV wider. In the rougher runs, an opposed order at +1.8 meV per Ni has a gap in r²SCAN+U that is 0.25 eV wider than parallel spins'. The list leaves out further states, from +0.9 up."]}}